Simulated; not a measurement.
{"formula": "CaAu8Zn4", "space_group": "I4/mmm", "property": "Bader charges", "method": {"name": "r²SCAN, with Bader's analysis of the density", "program": "our DFT code", "known_error": "In our tests on over 100 crystals, our DFT code's and VASP's mean charges of an element differed by 0.01 e in the median, and by about 0.3 e at most, in perchlorates, where our DFT code's match a calculation with all the electrons."}, "notes": ["A Bader charge is not an oxidation state: in a salt it's usually smaller, and in an alloy it also counts how the atoms share the space.", "Our own script averages the atoms' charges, and gives any maximum of the density on a bond between two like atoms of a non-metal or metalloid to those atoms.", "Electrons between the atoms, as in an electride, count as an atom's unless the density has a maximum there.", "The values leave out spin–orbit coupling."], "structure": {"cell": {"a": 9.168, "c": 5.398}, "sites": [["Ca", "2a", 0, 0, 0], ["Au", "8i", 0.3327, 0, 0], ["Au", "8j", 0.2798, 0.5, 0], ["Zn", "8f", 0.25, 0.25, 0.25]], "relaxed_in": "r²SCAN", "starting_structure": "a calculated one from the Open Quantum Materials Database"}, "values": {"mean_charges_e": {"Ca": 1.49, "Au": -0.46, "Zn": 0.55}, "mean_basin_volumes_Å3": {"Ca": 13.2, "Au": 20.9, "Zn": 11.6}}, "ground_state": {"method": "r²SCAN", "program": "our DFT code", "energy_above_hull_meV_per_atom": 0, "magnetic_order": "none"}, "run_times": {"this_property": ["Our DFT code, r²SCAN single point with Bader charges (13 atoms, 384 k-points): 33 s on 4 vCPUs (AMD EPYC)."]}}